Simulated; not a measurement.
{"formula": "CoO2", "space_group": "C2/m", "property": "electric field gradients and quadrupole couplings", "method": {"name": "r²SCAN+U+rVV10 (U = 2.3 eV on Co)", "program": "dft", "known_error": "In our tests on 74 crystals, none a known magnet or with a U, 83 quadrupole couplings lay typically 10% from the measured ones, but small ones can be far off, and in four salts with nearly degenerate d orbitals Fe's Mössbauer splittings were mostly 1.6 to 3 times too large."}, "notes": ["The gradients are for atoms at rest. Vzz is the tensor's principal value of largest size. A coupling is the size of eQVzz/h, for the isotope's tabulated quadrupole moment Q (Stone, IAEA, INDC(NDS)-0833, 2021).", "The gradients are those of the magnetic state, whose order, uneven filling of the orbitals or slight distortion can give a site a gradient or an asymmetry that the structure's symmetry forbids. Where it makes a site's atoms differ, the largest is given. An NQR line leaves out the hyperfine field of that order, which would split it.", "The remaining notes are on the crystal's structure and ground state.", "In our tests on oxides, the gap in r²SCAN with a U missed measured ones by 0.5 eV on average, and was about as often too wide as too narrow.", "r²SCAN+U+rVV10 can choose the wrong magnetic order, or give one to a crystal that really has none."], "caution": "The crystal's structure or ground state is in some doubt; see the notes after the results.", "values": {"sites": {"Co": {"Vzz_1e21_V_per_m2": 12.4, "asymmetry": 0.79, "Vzz_axis": "at 58° to its shortest bond (to O)", "isotope": "59Co", "quadrupole_coupling_size_MHz": 126, "highest_NQR_line_MHz": 25.3}, "O": {"Vzz_1e21_V_per_m2": -2.58, "asymmetry": 0.0, "isotope": "17O", "quadrupole_coupling_size_MHz": 1.6, "highest_NQR_line_MHz": 0.479}}}, "structure": {"cell": {"a": 4.895, "b": 2.783, "c": 5.425, "beta": 126.36}, "sites": [["Co", "2a", 0, 0, 0], ["O", "4i", 0.4726, 0, 0.2129]], "relaxed_in": "r²SCAN+U+rVV10 (U = 2.3 eV on Co)", "starting_structure": "a calculated one from the Materials Project"}, "ground_state": {"method": "r²SCAN+U+rVV10", "program": "dft", "energy_above_hull_meV_per_atom": 200, "magnetic_order": "antiferromagnetic"}, "notes_on_the_results": {"notes": ["By Löwdin's projections, Co's d orbitals hold 7.06 electrons, and dxy + dx²−y² − (dxz + dyz)/2 − dz² is +0.33, with z along the axis of Vzz. These counts move charge from anions to cations, so they compare only between sites with like neighbours, and to about 0.03 electron. A positive imbalance makes Vzz more positive, but uneven p orbitals, which aren't counted, often outweigh it.", "The remaining notes are on the crystal's structure and ground state.", "The crystal's relaxation moved far from the starting structure.", "The crystal's structure is within 0.1 Å of space group R-3m.", "Another structure of this formula, one from our own calculations in space group Pnnm, lies 85 meV per atom below the crystal.", "Another structure of this formula, in space group C2/m, lies 52 meV per atom below the crystal.", "The electrons with a U may settle in several states, and this is the lowest that a search found in this cell."]}, "run_times": {"this_property": ["r²SCAN+U+rVV10 single point with electric field gradients (6 atoms, 800 k-points, spin-polarised): 12 s on 16 vCPUs (AMD EPYC).", "r²SCAN+U+rVV10 single point (6 atoms, 800 k-points, spin-polarised): 10 s on 16 vCPUs (AMD EPYC).", "Together these used 5.9 vCPU-minutes."]}}